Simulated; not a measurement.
{"formula": "KLi2LaCl6", "space_group": "R3", "property": "band gap", "method": {"name": "HSE06, without phonons or spin–orbit coupling, but for the values that name the coupling", "program": "dft"}, "notes": ["The change that spin–orbit coupling makes to the gap is from HSE06 made self-consistent with it.", "Coordinates of k are in the reciprocal axes of the conventional cell."], "values": {"band_gap_eV": 6.36, "gap_type": "direct", "valence_top_at": "Γ", "conduction_bottom_at": "Γ", "least_direct_gap_eV": 6.36, "band_gap_with_spin_orbit_eV": 6.3, "gap_type_with_spin_orbit": "indirect, but nearly direct", "valence_top_with_spin_orbit_at": "near k = (0.04, 0.04, 0)", "conduction_bottom_with_spin_orbit_at": "near k = (0.33, 0, 0.33)", "least_direct_gap_with_spin_orbit_eV": 6.31}, "structure": {"cell": {"a": 6.893, "c": 17.548}, "sites": [["K", "3a", 0, 0, 0], ["Li", "3a", 0, 0, 0.227], ["Li", "3a", 0, 0, 0.7313], ["La", "3a", 0, 0, 0.5228], ["Cl", "9b", -0.0006, 0.3863, 0.4727], ["Cl", "9b", 0.0988, 0.7572, 0.3029]], "relaxed_in": "r²SCAN+rVV10", "starting_structure": "a calculated one from the Alexandria database"}, "ground_state": {"method": "r²SCAN+rVV10", "program": "dft", "energy_above_hull_meV_per_atom": 73, "band_gap_eV": 4.73, "magnetic_order": "none"}, "notes_on_the_results": {"on_the_method": {"known_error": "In our tests on 19 halides to which it gave over 6 eV, HSE06 was 2 eV narrower than the measured gap on average."}}, "run_times": {"this_property": ["HSE06 single point with band energies (10 atoms, 3×3×3 k-mesh, bands at 3 k-points): 26 s on 16 vCPUs (Intel Xeon).", "r²SCAN+SOC single point with band energies (10 atoms, 3×3×3 k-mesh, with a search for the band edges over many further k-points): 8 s on 16 vCPUs (Intel Xeon).", "HSE06+SOC single point with band energies (10 atoms, 3×3×3 k-mesh, bands at 2 k-points): 2.5 min on 16 vCPUs (Intel Xeon).", "r²SCAN single point, 2 runs (10 atoms): 12 s (50 k-points) and 14 s (196 k-points) on 4 vCPUs (Intel Xeon).", "r²SCAN single point with band energies, 2 runs (10 atoms, 50 k-points): 11 s (bands at 6 k-points) and 22 s (bands at 40 k-points) on 4 vCPUs (Intel Xeon).", "Together these used 52 vCPU-minutes."]}}